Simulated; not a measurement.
{"formula": "Ba2NdMoO6", "space_group": "C2/m", "property": "altermagnetism and spin splitting", "method": {"name": "r²SCAN+U (U = 2.7 eV on Mo)", "program": "our DFT code", "known_error": "Its classing of a given order agreed with a second analysis for all 137 antiferromagnets in our tests, so it is as sure as the calculated order and structure."}, "notes": ["In the calculated order, spins are opposed in all of the Mo–Mo pairs at 6.00 Å and in none at 6.05 Å. The real crystal's pattern can be another.", "The class leaves out the moments of the 4f electrons that are held in the core, and so holds only while those have no order of their own.", "The remaining notes are on the crystal's structure and ground state.", "A measured crystal that otherwise matches it is reported with a distortion to a lower symmetry, which the calculated one lacks.", "Nd is calculated as trivalent, with its 4f electrons held in the core, so their moment and levels are left out. Its PAW file is pslibrary's, regenerated with an added f projector that was set by agreement with VASP.", "The gap in r²SCAN+U may be too narrow, but a U on Mo or W can also open a gap in a crystal that is really a metal.", "r²SCAN+U can choose the wrong magnetic order, or give one to a crystal that really has none.", "A U can give moments to a compound with one d electron that really has none, as it does the metal SrVO₃, and VO₂, whose ions really pair.", "With a U, an order of the d orbitals can distort a crystal far more than it really does."], "caution": "The crystal's structure or ground state is in some doubt; see the notes after the results.", "values": {"is_altermagnet_without_4f_moments": false, "largest_spin_moment_within_a_sphere_without_4f_moments_μB": 0.52}, "structure": {"cell": {"a": 8.408, "b": 8.701, "c": 5.994, "beta": 134.44}, "sites": [["Ba", "4g", 0, 0.2523, 0], ["Nd", "2c", 0, 0, 0.5], ["Mo", "2d", 0, 0.5, 0.5], ["O", "4h", 0, 0.2675, 0.5], ["O", "4i", 0.2328, 0, 0.4121], ["O", "4i", 0.3131, 0, 0.037]], "relaxed_in": "r²SCAN+U (U = 2.7 eV on Mo)", "starting_structure": "a calculated one from the Materials Project"}, "ground_state": {"method": "r²SCAN+U", "program": "our DFT code", "energy_above_hull_meV_per_atom": 5, "magnetic_order_without_4f_moments": "antiferromagnetic"}, "notes_on_the_results": {"notes": ["It isn't an altermagnet, since a translation takes one spin's atoms to the other's, which makes the two spins' bands the same at every k-point. None of the orders that were searched is one.", "The remaining notes are on the crystal's structure and ground state.", "The crystal's relaxation began in space group I4/m with 10 atoms in the primitive cell, and didn't keep that symmetry."]}}